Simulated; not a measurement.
{"property": "binding of a point defect to a dislocation", "host": "ZnO", "host_structure": "wurtzite", "dislocation": "threading screw (c-type) dislocation", "burgers_vector": "[0001], 5.21 Å long", "line": "[0001]", "form": "a bonding from a further search", "defect": "Fe in place of Zn", "series": ["Substitutes for Zn, and its vacancy, at the threading screw (c-type) dislocation in ZnO, by defect", "Fe in place of Zn at the dislocations of ZnO, by dislocation"], "definition": "The defect's energy in the perfect crystal less that at its best place found at the core, each over the same cell without it, so that a positive value means attraction. The defect is defined by the atoms added and removed, and may take any shape. The main value has the Fermi level at the middle of each method's own gap, and on each side the charge that HSE06 makes stable there, among those found. The cores' own bands keep their filling.", "cell": "A periodic cell of 672 atoms, 10.4 Å long along the line, has two straight dislocations of opposite sign. Each lies 19 Å from the nearest other, and the cell was strained to cancel its mean stress, except along the line. One dislocation takes the defect.", "method": "Plane-wave PAW DFT in our DFT code, at 0 K, with no vibrations or spin–orbit coupling. Every run has a cutoff of 330 eV (the middle of its fade, and below the program's default for many elements) and Gaussian smearing of 0.01 eV. r²SCAN relaxed the structures, at its own lattice. The values in HSE06 and a dielectric-dependent r²SCAN hybrid (23.0% exact exchange, which is 1/ε∞ in r²SCAN) are single points on those. Each supercell's energy follows our DFT code's search for lower electronic states, magnetic ones included. The reference is a perfect supercell of 672 atoms with the same length along the line. Forces are under 0.02 eV/Å, at the k-point (¼, ¼, ¼). Charged cells have Kumagai and Oba's correction, with r²SCAN's static permittivity (a mean of 9.1), and the two cells are aligned by the potential at the atoms farthest from the cores. A charge counts only where our own test finds its carriers bound to the defect, and not spread through the cell or along a core. A carrier that only a hybrid's own relaxation would trap is missed.", "search": "At the core the learned potential PET-OMat made 62 relaxations, from unlike sites and from random leaps. At each charge of the main search another learned potential relaxed 42 starts. DFT relaxed 17 structures: the lowest of those and some sites picked for their strain or bonding, and at other charges its own lowest and some with a bond opened. The perfect crystal was searched likewise, with 3 in DFT. At the charge +1 HSE06 prefers a state at the core whose place or spin is like the crystal's, and which lies 0.15 eV above r²SCAN's best in r²SCAN, so every method takes that one.", "known_errors": "This kind of calculation missed its small check against measurements. In Si, r²SCAN binds neutral O 44% and neutral B 90% more strongly than measured, and neutral Au 53% more weakly, though measurements average over sites. A weaker check of sites, mostly against images of nitride alloys, passed with 9 of 10: in eight cases in GaN, AlN and diamond (four from one experiment) r²SCAN puts the solute on the observed side of the core, as its size alone would, and in GaN it picks the dislocation that gathers more Al, but not the one that gathers more Mg. Binding energies in other hosts, and the charge levels, are unchecked. In 15 repeats, a cell with 1.8 times the atoms changed r²SCAN's binding by 0.025 eV (3%) on average, and by up to 0.08 eV (20%) for a charged dopant in GaAs. In 5, a longer line changed it by 0.016 eV (1%) on average. In 29 random cases, two searches from different seeds, one twice as wide and neither with exchanges of atoms, gave main values within 0.05 eV in 25. For a vacancy and an interstitial in SiC they differed by 0.6 and 0.7 eV (19 and 66%). In 6 cases the energy at some charge differed by over 0.1 eV, so the other charges and the levels are less sure. On 67 bindings in 14 semiconductors, r²SCAN in VASP differed by 0.024 eV (2%) on average, and at most by 0.18 eV (43%), for Cu in InP. That leaves out five in which VASP ended in another spin state, and those in which it gave no value. In 58 tests of r²SCAN, PBEsol and RPBE on small cells, these settings gave forces within 0.5% of those at 600 eV with the default cores.", "doubts": ["Some of these results are doubtful; see the notes after them."], "charge": {"at_the_core": 1, "in_the_perfect_crystal": 1}, "binding_energy_eV": {"r²SCAN": 0.29, "HSE06": 0.27, "dielectric-dependent r²SCAN hybrid": 0.26}, "agreement": "All find attraction. They span 0.03 eV, or 11% of their mean size.", "by_charge": {"+2": {"r²SCAN at the core": "4 O at 1.70–1.84 Å, 4.0 μB", "r²SCAN in the perfect crystal": "not calculated"}, "+1": {"r²SCAN at the core": "4 O at 1.83–2.03 Å, 5.0 μB", "r²SCAN in the perfect crystal": "4 O at 1.90 Å, 5.0 μB", "binding_eV": {"r²SCAN": 0.29, "HSE06": 0.27}}, "0": {"r²SCAN at the core": "4 O at 1.95–1.99 Å, 4.0 μB", "r²SCAN in the perfect crystal": "leaves electrons in a band"}, "−2": {"r²SCAN at the core": "leaves electrons in a band", "r²SCAN in the perfect crystal": "not calculated"}}, "charge_levels": {"about": "Transitions between the charges that count, in eV above the perfect crystal's valence edge, so with no shallow, hydrogen-like ones. HSE06 has only the charges that r²SCAN makes stable, or nearly so, in or near its gap, at the core or in the crystal. The core's are given only within the window in which the clean core stays neutral, as judged by the clean array's bands and by opening or forming a bond to trap two carriers, with like trials of one. Here it's narrowed by a deeper trap, which separate runs found by relaxing a guest's charged form without the guest.", "r²SCAN": {"crystal's_gap": 1.26, "in_the_perfect_crystal": "none found", "window": [0.1, 1.17], "at_the_core": {"+2/+1": 0.27}, "binding_eV_with_the_Fermi_level_at_the_window's_ends": [0.46, 0.29]}, "HSE06": {"crystal's_gap": 2.54, "in_the_perfect_crystal": "none found", "window": [0.81, 2.42], "at_the_core": {"+1/0": 2.03}, "binding_eV_with_the_Fermi_level_at_the_window's_ends": [0.27, 0.65]}}, "structures_in_r²SCAN": {"about": "Of the main states. Atoms are given in Å from the guest, with z along the line, and at the core y normal to {1-100}. The crystal's nearest neighbours are 1.97 Å apart. A Löwdin charge depends on its basis, and suits only a comparison of the two places.", "clean_core": {"period_ang": 10.42, "in_10.42_ang_of_line": {"rings_of_3_4_5_or_7_atoms": {"4": 4}, "atoms_without_their_four_usual_neighbours": {"O bonded to 3 Zn": 2, "Zn bonded to 3 O": 2}}, "shortest_and_longest_bonds_ang": {"Zn–O": [1.87, 2.15]}, "least_and_greatest_bond_angle_deg": [79, 162]}, "at_the_core": {"ang_from_the_core's_middle": 1.1, "clean_site's_Voronoi_volume_percent_over_the_crystal's": 8.8, "clean_site's_neighbours": {"O": 3}, "electron's_potential_energy_at_the_clean_site_over_the_far_atoms'_eV": -1.1, "nearest_atoms": "4 O at 1.83–2.03 Å", "ang_off_its_site": 0.91, "host_atoms_that_moved_over_0.3_bonds": 2, "Lowdin_charge_e": 1.52, "moment_added_to_the_cell_muB": 5.0, "guest's_Hirshfeld_moment_muB": 3.92, "charge_correction_eV": 0.06, "atoms": ["Fe 0.00 0.00 0.00", "O 0.03 -0.59 1.73", "O 0.38 1.71 0.53", "O 1.65 -0.74 -0.60", "O -1.37 -0.68 -1.33", "Zn -1.88 -0.89 1.83", "Zn 0.15 2.64 -1.06", "Zn 1.47 -0.69 -2.61", "Zn 1.58 -2.68 -0.09", "Zn -1.66 -2.59 -0.65", "Zn 3.15 0.20 0.54", "O -3.14 0.14 0.70", "Zn 1.72 -0.95 2.61", "Zn -3.17 0.31 -1.28", "O -1.69 -2.77 1.31"]}, "in_the_perfect_crystal": {"nearest_atoms": "4 O at 1.90 Å", "ang_off_its_site": 0.04, "host_atoms_that_moved_over_0.3_bonds": 0, "Lowdin_charge_e": 1.6, "moment_added_to_the_cell_muB": 5.0, "guest's_Hirshfeld_moment_muB": 4.01, "charge_correction_eV": 0.06, "atoms": ["Fe 0.00 0.00 0.00", "O -1.56 -0.90 -0.61", "O 0.00 1.80 -0.61", "O 1.56 -0.90 -0.61", "O 0.00 0.00 1.90", "O 0.00 0.00 -3.21", "Zn -1.64 -0.95 2.62", "Zn 0.00 1.90 2.62", "Zn 1.64 -0.95 2.62", "Zn 0.00 1.88 -2.64", "Zn -1.63 -0.94 -2.64", "Zn 1.63 -0.94 -2.64", "Zn -1.64 2.82 0.00", "Zn -3.27 0.01 0.00", "Zn 3.27 0.01 0.00", "Zn 1.64 2.82 0.00", "Zn 1.62 -2.84 0.00", "Zn -1.62 -2.84 0.00"]}}, "notes_on_the_results": {"doubts": ["The main values are for the charge and the state that HSE06 prefers at the core. At that charge r²SCAN's own best binds by 0.15 eV more, and it may prefer another charge, so the methods agree more than they otherwise would."]}, "run_times": ["r²SCAN relaxation of the host alone in the dipole's cell, with a search for lower electronic states, in our DFT code (672 atoms): 1,068 s on 32 vCPUs (AMD EPYC).", "a search of a defect's sites and shapes, with the learned potential PET-OMat, 2 runs (672 atoms): 151 to 296 s each on 16 vCPUs (AMD EPYC, Intel Xeon).", "r²SCAN relaxation of the defect in the dipole's cell, with a search for lower electronic states, in our DFT code, 17 runs (672 atoms): 70 to 274 s each on one H100.", "relaxations with a learned potential, and not DFT, 8 runs (672 atoms): 4 to 18 s each on one shared H100.", "r²SCAN relaxation of the host after the guest has left, in the dipole's cell, with a search for lower electronic states, in our DFT code, 4 runs (672 atoms): 42 to 73 s each on one H100.", "HSE06 single point of the defect in the dipole's cell, with a search for lower electronic states, in our DFT code, 4 runs (672 atoms): 184 to 416 s each on one H100.", "HSE06 single point of the host alone in the dipole's cell, with a search for lower electronic states, in our DFT code (672 atoms): 81 s on one H200.", "r²SCAN relaxation of carriers that the clean core traps, in the dipole's cell, with a search for lower electronic states, in our DFT code, 2 runs (672 atoms): 901 to 4,729 s each on 32 vCPUs (AMD EPYC).", "r²SCAN relaxation of carriers that the clean core traps, in the dipole's cell, with a search for lower electronic states, in our DFT code, 7 runs (672 atoms): 38 to 135 s each on one H100.", "HSE06 single point of carriers that the clean core traps, in the dipole's cell, with a search for lower electronic states, in our DFT code (672 atoms): 85 s on one H100.", "dielectric-dependent r²SCAN hybrid single point of the defect in the dipole's cell, with a search for lower electronic states, in our DFT code, 2 runs (672 atoms): 232 to 388 s each on one H100.", "dielectric-dependent r²SCAN hybrid single point of the host alone in the dipole's cell, with a search for lower electronic states, in our DFT code (672 atoms): 113 s on one H100.", "r²SCAN relaxation of the host alone in the perfect supercell, with a search for lower electronic states, in our DFT code (672 atoms): 620 s on 32 vCPUs (AMD EPYC).", "r²SCAN relaxation of the defect in the perfect supercell, with a search for lower electronic states, in our DFT code, 3 runs (672 atoms): 80 to 98 s each on one H100.", "HSE06 single point of the defect in the perfect supercell, with a search for lower electronic states, in our DFT code (672 atoms): 179 s on one H100.", "HSE06 single point of the host alone in the perfect supercell, with a search for lower electronic states, in our DFT code (672 atoms): 86 s on one H200.", "dielectric-dependent r²SCAN hybrid single point of the defect in the perfect supercell, with a search for lower electronic states, in our DFT code (672 atoms): 236 s on one H100.", "dielectric-dependent r²SCAN hybrid single point of the host alone in the perfect supercell, with a search for lower electronic states, in our DFT code (672 atoms): 106 s on one H200."]}